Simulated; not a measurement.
{"formula": "CuSO4", "space_group": "Pnma", "property": "relaxed structure and ground state", "method": {"name": "r²SCAN", "program": "VASP 6.6.1", "in_general": "The crystal is relaxed with density functional theory in VASP, a plane-wave PAW code, using r²SCAN, a meta-GGA functional, with spin. DFT starts from a learned potential's guess (PET-MAD or PET-OMat) where that lies near the starting structure, and from the starting structure too where the guess goes far. A few collinear magnetic orders are tried wherever a moment survives, and the relaxation keeps the starting symmetry unless such an order lowers it. All this is at 0 K, for perfectly ordered crystals, without zero-point energy, spin–orbit coupling, a Hubbard U or long-range dispersion forces. VASP gives the energies, forces and stresses, and our own optimiser moves the atoms and the cell, with the stress corrected for the finite cutoff."}, "caution": "Some of these results are doubtful; see the notes after them.", "values": {"volume_Å3_per_atom": 11.35, "density_g_per_cm3": 3.89, "formation_energy_eV_per_atom": -1.217, "cohesive_energy_eV_per_atom": 4.22, "band_gap_eV": 1.13, "least_direct_gap_eV": 1.27, "magnetic_order": "antiferromagnetic", "net_spin_moment_μB_per_formula_unit": 0.0, "largest_atomic_spin_moment_μB": 0.7}, "structure": {"cell": {"a": 8.379, "b": 6.665, "c": 4.879}, "sites": [["Cu", "4a", 0, 0, 0], ["S", "4c", 0.1837, 0.25, 0.4468], ["O", "4c", 0.1304, 0.25, 0.7295], ["O", "4c", 0.3661, 0.25, 0.4333], ["O", "8d", 0.1336, 0.0655, 0.3057]], "relaxed_in": "r²SCAN", "starting_structure": "a measured one from the Crystallography Open Database", "before_relaxation": {"space_group": "Pnma", "cell": {"a": 8.409, "b": 6.709, "c": 4.833}, "sites": [["Cu", "4a", 0, 0, 0], ["S", "4c", 0.1836, 0.25, 0.4498], ["O", "4c", 0.1293, 0.25, 0.7353], ["O", "4c", 0.3646, 0.25, 0.4385], ["O", "8d", 0.1328, 0.0674, 0.3083]]}}, "measured": ["Measured at an unlisted temperature: a = 8.409 Å, b = 6.709 Å and c = 4.833 Å (Wildner and Giester, Mineralogy and Petrology, 1988; COD 9009830). The relaxed volume is 0.1% smaller. In the measured cell, the relaxed fractional coordinates put every atom within 0.03 Å of its measured place."], "notes_on_the_results": {"notes": ["Relaxed CuSO₄: space group Pnma, 24 atoms in the primitive cell, 11.35 Å³ per atom, 3.89 g/cm³", "Neighbours: Cu has 6 O (2 at 1.92, 2 at 2.03 and 2 at 2.39 Å) [CuO₆ octahedron, uneven bonds, angles 77 to 103°]. S has 4 O (1 at 1.45, 2 at 1.47 and 1 at 1.53 Å). O1 has 1 S at 1.45 Å and 2 Cu at 2.39 Å. O2 has 1 S at 1.53 Å and 2 Cu at 2.03 Å. O3 has 1 S at 1.47 Å and 1 Cu at 1.92 Å (S–O–Cu 136°). The shortest Cu–Cu distance is 3.33 Å.", "Formation energy: −1.217 eV per atom, from fcc Cu (space group Fm-3m), orthorhombic S₈ (space group Fddd) and O₂ molecules.", "Cohesive energy: 4.22 eV per atom, from free atoms. The elements' own are Cu 3.89, S 2.93, O 2.81.", "Magnetism: antiferromagnetic, with no net moment. Spins are opposed in all of the Cu–Cu pairs at 3.33 Å. The spins form alternating (010) layers, 3.3 Å apart. The moments within atomic spheres, whose radii are about 0.4 of each atom's shortest bond and so grow with it, are Cu ±0.70, O3 ±0.03 μB.", "This is the lowest state found from 13 collinear starts. On the structure relaxed from parallel spins, rougher runs with fewer k-points give the states these energies in meV per Cu, by the share of Cu–Cu pairs that are opposed: all at 3.32 Å and 2/3 at 4.85 Å, −13.7; this order (all at 3.32 Å and none at 4.85 Å), −13.5; all at 3.32 Å and 1/3 at 4.85 Å, −10.2; none at 3.32 Å and 2/3 at 4.85 Å, −8.2; parallel, 0. With each relaxed and with the full k-points, this state lies 14.8 meV per Cu below parallel spins. The order that is lowest in the list has no final run to set against this one, so the pattern of the opposed spins is in doubt. The list leaves out further states, from −6.4 up.", "Band gap (r²SCAN): 1.13 eV, indirect, from a point near k = (0, 0, 0.43) to the zone-boundary point k = (0, 0.5, 0). The least direct gap is 1.27 eV, at a point near k = (0.16, 0.18, 0). Here k is in the reciprocal axes of the conventional cell."], "on_the_method": {"caveats": ["The order that is lowest in the list has no final run to set against this one, so the pattern of the opposed spins is in doubt."]}}, "run_times": {"this_calculation": ["VASP, r²SCAN single point, 9 runs (24 atoms, light settings): from 2.8 min (36 k-points) to 18 min (48 k-points, spin-polarised) on 4 vCPUs, summing to 84 min.", "VASP, r²SCAN single point, 11 runs (spin-polarised): from 3.0 min (24 atoms, 36 k-points, light settings) to 17 min (48 atoms, 24 k-points, light settings) on 16 vCPUs, summing to 93 min.", "The learned potential PET-OMat, finite-difference Hessian to precondition DFT's relaxation, 2 runs (24 atoms): 11 to 12 s each on 4 vCPUs (AMD EPYC).", "VASP, r²SCAN relaxation, 2 runs (24 atoms, spin-polarised): 16 min (24 k-points, 4 steps) and 16 min (54 k-points, 6 steps) on 16 vCPUs.", "VASP, r²SCAN single point with band energies (24 atoms, 72 k-points, bands at 162 k-points, spin-polarised): 17 min on 16 vCPUs (AMD EPYC).", "Together these used 43 vCPU-hours."]}}